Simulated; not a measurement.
{"formula": "Ga2(HPO3)3·4H2O", "space_group": "P2_1", "property": "refractive index and optical absorption", "method": {"name": "r²SCAN by independent particles, moved to HSE06's gap, without excitons, local fields, phonons or spin–orbit coupling", "program": "dft", "known_error": "In our tests on 54 crystals with direct gaps over 1.2 eV, it missed the refractive index measured below the gap by 3% on average, while Abbe numbers were about a quarter too high, and absorption near the edge was often only half the measured."}, "notes": ["The onsets share the error of HSE06's gap. In our tests on 19 crystals other than halides to which it gave over 6 eV, HSE06 missed the measured gap, mostly an edge of absorption, by 0.65 eV on average, and was usually too narrow.", "The remaining notes are on the crystal's structure and ground state.", "The gap in r²SCAN is typically 20 to 30% too narrow, by our tests."], "structure": {"cell": {"a": 7.648, "b": 10.021, "c": 8.148, "beta": 110.85}, "sites": [["Ga", "2a", 0.0668, 0, 0.0237], ["Ga", "2a", 0.4131, 0.7708, 0.6217], ["H", "2a", 0.0426, 0.7337, 0.4554], ["H", "2a", 0.1055, 0.1603, 0.3684], ["H", "2a", 0.1235, 0.8228, 0.3363], ["H", "2a", 0.1594, 0.5922, 0.2949], ["H", "2a", 0.2337, 0.4513, 0.2478], ["H", "2a", 0.2576, 0.24, 0.5117], ["H", "2a", 0.2655, 0.0274, 0.6011], ["H", "2a", 0.2745, 0.9462, 0.7719], ["H", "2a", 0.3467, 0.6732, 0.0793], ["H", "2a", 0.3857, 0.3115, 0.9259], ["H", "2a", 0.4729, 0.4584, 0.7914], ["P", "2a", 0.2221, 0.7191, 0.9173], ["P", "2a", 0.2548, 0.2762, 1.0019], ["P", "2a", 0.4542, 0.9711, 0.3421], ["O", "2a", 0.0393, 0.6435, 0.8774], ["O", "2a", 0.0856, 0.3661, 0.919], ["O", "2a", 0.1281, 0.5134, 0.22], ["O", "2a", 0.1532, 0.7495, 0.4213], ["O", "2a", 0.1506, 0.1814, 0.4938], ["O", "2a", 0.1999, 0.8698, 0.931], ["O", "2a", 0.2151, 0.1297, 0.9554], ["O", "2a", 0.241, 0.9736, 0.2612], ["O", "2a", 0.3102, 0.6897, 0.7806], ["O", "2a", 0.3274, 0.9528, 0.6784], ["O", "2a", 0.3429, 0.304, 0.1997], ["O", "2a", 0.4655, 0.5964, 0.5526], ["O", "2a", 0.4841, 0.3462, 0.5427]], "relaxed_in": "r²SCAN", "starting_structure": "a measured one from the Crystallography Open Database"}, "values": {"refractive_index_at_long_wavelengths": 1.55, "electronic_permittivity": 2.41, "refractive_index_at_589_nm": 1.56, "refractive_index_at_589_nm_by_polarisation": {"at 48° from c": 1.56, "at 27° from a": 1.57, "along b": 1.57}, "birefringence_at_long_wavelengths": 0.013, "birefringence_at_589_nm": 0.013, "abbe_number": 73, "onset_of_direct_absorption_at_1_per_μm_eV": 7.74, "onset_above_band_gap_eV": 0.3, "onset_of_direct_absorption_at_10_per_μm_eV": 8.32, "direct_absorption_at_589_nm_per_μm": 0, "efficiency_of_an_ideal_solar_cell_0.5_μm_thick_by_direct_absorption_percent": 0.0}, "ground_state": {"method": "r²SCAN", "program": "dft", "energy_above_hull_meV_per_atom": 3, "magnetic_order": "none"}, "notes_on_the_results": {"notes": ["Every transition is moved up by 1.19 eV, which makes the least direct gap 7.44 eV, as in HSE06. That is also its band gap.", "The transition across r²SCAN's least direct gap, at Γ, is weak: its Kane energy 2|p|²/m is 0.07 eV, as a mean over polarisations. The first transition at that point whose mean Kane energy is 1 eV or more lies 1.05 eV higher.", "Some polarisation reaches 1 per μm at 7.60 eV, and at 7.86 eV all of them do, a spread of 0.26 eV. The first polarisation lies at 9° from a and the last at 9° from c, 87° apart.", "Up to 14 eV, the mean ε₂, smoothed, has a peak of 2.6 at 13.3 eV."]}, "run_times": {"this_property": ["HSE06 single point with band energies (58 atoms, 12 k-points, bands at 7 k-points): 2.6 min on 16 vCPUs (AMD EPYC).", "r²SCAN single point with independent-particle optics, 2 runs (58 atoms, 45 k-points): 49 s (1 k-point for the optics, 102 empty bands) and 12 min (150 empty bands) on 16 vCPUs (AMD EPYC).", "Together these used 4.1 vCPU-hours."]}}